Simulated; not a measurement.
{"formula": "Al2O3", "space_group": "R-3c", "property": "point defect", "of": {"defect": "Fe on Al's site"}, "method": {"name": "r²SCAN supercell at one k-point, searched from several starting structures in PBEsol, relaxed in VASP, given its energies by single points in our DFT code, corrected for its size, and set against HSE06's band edges, with VASP's changes of energy in a larger supercell of 190 atoms", "program": "VASP 6.6.1 for the supercells' structures, with our DFT code for their energies, our DFT code for the band edges and the permittivity, and pydefect 0.10.1 for the correction", "known_error": "Twenty-nine levels of Ti to Cu, nearly all in tetrahedral semiconductors, were 0.2 eV from measured ones on average, but both in gaps of over 3.5 eV were 0.8 too high; formation energies were 0.5 eV off for Schottky and Frenkel pairs, nearly all in halides, and a like calculation of neutral oxygen vacancies was 0.8 eV off; those tests had no larger supercell. This method failed a later check on 3d metals on a host atom's site, though it would have passed without the cases in Ge. It missed 8 of 35 measured levels, and we allowed at most a fifth. With each missed one put at a band edge, it was off by 19% of the gap on average, and a guess of mid-gap by 23%. That leaves out 10 more, which it hadn't been run for. Of the 19 in hosts other than Ge it missed 1, and was off by 10%, against that guess's 24%. All those tests but the oxygen vacancies' had VASP's energies for the supercells, and not our DFT code's. The cells weren't relaxed again in our DFT code, which would usually change the energies only slightly. A capture's relaxation and emission peak are more sensitive to that."}, "notes": ["Charges from +3 to −3 were calculated, in a supercell of 80 atoms whose images lie 9.5 Å apart. There, at one mean-value k-point, away from Γ, VASP relaxed 51 defect structures with PBEsol, and then, with r²SCAN, the best at each charge that the defect held. A relaxation stops, often at its first step in the second functional, once it is predicted to gain under 4 meV more in the first or 8 meV in the second, and that gain is counted. One that runs out of steps may have up to 50 meV left. The size correction (after Kumagai and Oba) uses a static permittivity of 9.3 to 11.3 by axis.", "The remaining notes are on the crystal's structure and ground state.", "The gap in r²SCAN is typically 20 to 30% too narrow, by our tests."], "caution": "Some of these results are doubtful; see the notes after them.", "values": {"host_band_gap_eV": 8.09, "stable_charges": [2, 1, 0, -1, -2], "transition_levels": [{"charges": "+2/+1", "above_valence_band_eV": 1.26, "below_conduction_band_eV": 6.84}, {"charges": "+1/0", "above_valence_band_eV": 2.01, "below_conduction_band_eV": 6.08}, {"charges": "0/-1", "above_valence_band_eV": 4.66, "below_conduction_band_eV": 3.44}, {"charges": "-1/-2", "above_valence_band_eV": 7.49, "below_conduction_band_eV": 0.61}], "formation_energy_with_fermi_level_at_valence_band_top_eV": {"+2": -2.68, "+1": -1.43, "0": 0.58, "-1": 5.24, "-2": 12.73, "-3": 21.31}, "formation_energy_with_fermi_level_in_mid_gap_eV": 0.58, "growth_for_these_energies": {"favours_the_defect": "most", "chemical_potentials_from_elements_at_0_K_eV": {"Fe": -2.57, "Al": -6.62}, "in_equilibrium_with": ["solid Fe₂O₃ from the Materials Project"]}, "unpaired_electrons": {"+2": 3, "+1": 2, "0": 5, "-1": 4, "-2": 3}, "capture_of_a_carrier": {"charge_before": -1, "captures": "hole", "zero_phonon_line_eV": 4.65, "relaxation_energy_eV": 1.1, "mean_phonon_energy_meV": 90, "huang_rhys_factor": 12.3, "classical_barrier_to_nonradiative_capture_eV": 2.88, "emission_peak_if_radiative_eV": 3.56, "emission_width_at_300_K_eV": 0.76}}, "structure": {"cell": {"a": 4.759, "c": 12.995}, "sites": [["Al", "12c", 0, 0, 0.1481], ["O", "18e", 0.3064, 0, 0.25]], "relaxed_in": "r²SCAN", "starting_structure": "a measured one from the Crystallography Open Database"}, "ground_state": {"method": "r²SCAN", "program": "our DFT code", "energy_above_hull_meV_per_atom": 0, "magnetic_order": "none"}, "notes_on_the_results": {"notes": ["Aligned by the mean electrostatic potential, HSE06's valence-band top lies 0.89 eV below r²SCAN's, and its conduction-band bottom 0.05 eV above r²SCAN's, whose gap is 7.16 eV with the supercell's settings. Unless it is said below, a deep level stays put while those edges move, so its depth changes by that edge's shift.", "The formation energies and levels are from single points in our DFT code with r²SCAN, at the same k-point, on the structures that VASP relaxed: the perfect cell's and the defect's at charges of +3, +2, +1, 0, −1, −2 and −3. The elements' energies are our DFT code's too, as the chemical potentials are. The structures, the spins, the orbitals that decide which states count, the changes in the larger supercell and the relaxation that follows a capture are VASP's. So are r²SCAN's own gap and band edges above, and the energy by which the perfect crystal traps a carrier, which therefore compares only roughly with the energies here.", "With r²SCAN, VASP also relaxed the states that are stable or nearly so in a larger supercell, of 190 atoms whose images lie 12.7 Å apart, and corrected them likewise. That changed their energies by 0.00 eV at +2, −0.02 eV at +1, −0.01 eV at 0, −0.06 eV at −1 and −0.17 eV at −2. The results include those changes, while the structures, the relaxation that follows a capture and any other state's energy are the first cell's. Counting from the valence-band top, the first cell alone gave (+2/+1) at 1.27 eV; (+1/0) at 2.00 eV; (0/−1) at 4.71 eV; (−1/−2) at 7.60 eV. A still larger cell might move (−1/−2) by up to as much again, either way.", "At a charge of −1, with four unpaired electrons and 92% of the atoms' spin on one Fe, it has 6 O at 1.94 to 2.17 Å, where Al had 6 O at 1.86 to 1.97 Å. At a charge of −2, with three unpaired electrons and 95% of the atoms' spin on one Fe, it has 6 O at 2.01 to 2.28 Å, where Al had 6 O at 1.86 to 1.97 Å. At a charge of 0, with five unpaired electrons and 85% of the atoms' spin on one Fe, it has 6 O at 1.90 to 2.09 Å, where Al had 6 O at 1.86 to 1.97 Å. At a charge of +1, with two unpaired electrons and 92% of the atoms' spin on one Fe, it has 6 O at 1.85 to 1.93 Å, where Al had 6 O at 1.86 to 1.97 Å. At a charge of +2, with three unpaired electrons and 83% of the atoms' spin on one Fe, it has 6 O at 1.81 to 1.93 Å, where Al had 6 O at 1.86 to 1.97 Å.", "At a charge of −1 the defect can capture a hole from the valence-band top, which frees 4.65 eV. The atoms then move, by 0.9 amu^½ Å in mass-weighted distance, and give 1.10 eV to phonons, so the emission peaks at 3.56 eV. Of that relaxation, 0.51 eV is the correction for the cell's size, mostly for the ions' polarisation beyond it. The motion and its forces are only those within the cell. By the forces that set off that motion, the phonons' mean energy is 90 meV, and so the Huang–Rhys factor is 12. That makes the band 0.74 eV wide at half its height in the cold, and 0.76 eV at 300 K. The two states' parabolas cross 2.9 eV up, which is the classical barrier to capture without light. Any error in HSE06's gap passes into these energies. Stiff modes rule the phonons' mean energy, so the Huang–Rhys factor is a lower bound. This isn't the light of a transition within Fe's own d or f shells, which wasn't calculated. The hole is taken from its band's edge, though by this method it first traps itself in this crystal, by 0.81 eV, which would lower the zero-phonon line by as much. In our tests in GaN, this method's emission peaks were 0.15 to 0.9 eV too low.", "At a charge of +1 and −3 at least one starting structure didn't settle, or rearranged the whole cell, and is left out. Where Fe has a partly filled d or f shell, its levels are less sure, since r²SCAN misplaces such a shell.", "With the Fermi level at the valence-band top, the formation energy is −0.91 eV at a charge of +3. By these runs that charge is never stable, and in a larger cell the defect may not keep it.", "O₂ is taken as no richer than at 1000 K and 1 bar, and all else is at 0 K. With the Fermi level less than 1.43 eV above the valence-band top, or less than 2.86 eV below the conduction-band bottom, its energy is below zero, so it would form until it had pushed the Fermi level back.", "The size correction reaches 1.8 eV in the first supercell, so the energy at a charge of −3 is less sure. Only the nearest neighbours are listed, so longer bonds may be left out. HSE06 often makes so wide a gap too narrow, by a few tenths of an eV or, in the widest, by over 2 eV, so levels may lie further from one edge or both than is given, and one just inside the true gap may be missed. The edges' error also passes into the formation energies of charged states, and of those with a shallow or localised carrier.", "The functionals r²SCAN and HSE06 agree that this defect can turn positive (a donor level) or negative (an acceptor level), and that it is stable at a charge of +2, +1, 0, −1 and −2. A level counts here however deep it is, and needn't dope the crystal. Of the levels that can be compared, (+1/0) differs most: r²SCAN and HSE06 put it 25% and 12% of the way up their gaps, and differ by 13% of the gap. These results aren't independent: the hybrid starts from r²SCAN's structures and spins and tries no other charge, and r²SCAN takes HSE06's band edges. The defect wasn't calculated in DD-RSH-CAM. The programs differ too, since r²SCAN's energies are our DFT code's and a hybrid's are VASP's, which can account for part of any disagreement. In r²SCAN, the two programs put this defect's levels up to 0.13 eV apart, or 1.6% of the gap."]}, "run_times": {"this_property": ["Our DFT code, r²SCAN single point, 9 runs: from 6 s (10 atoms, 100 k-points) to 60 s (80 atoms, 1 k-point, spin-polarised, charged cell) on 4 vCPUs (Intel Xeon), summing to 4.3 min.", "Our DFT code, HSE06 single point with band energies (10 atoms, 4×4×4 k-mesh, bands at 1 k-point): 9 s on 16 vCPUs (AMD EPYC).", "Our DFT code, r²SCAN single point with band energies (10 atoms, 6×6×6 k-mesh, bands at 4 k-points): 5 s on 4 vCPUs (Intel Xeon).", "Our DFT code, r²SCAN DFPT Γ-point phonons, permittivity and Born charges with their ground state (10 atoms, 100 k-points, further k-points of its own for the field's response): 9 s on 16 vCPUs (AMD EPYC).", "pydefect, finite-size charge corrections, 60 runs: 2 to 4 s each on 4 vCPUs (Intel Xeon), summing to 2.2 min.", "Its runs, timed or not, include those on the perfect crystal, and any on an element, but not those behind its hull of competing phases."]}}